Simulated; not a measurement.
{"formula": "Pt3In", "space_group": "Pm-3m", "property": "electron–phonon coupling and superconductivity", "method": {"name": "Harmonic phonons and their coupling to the electrons by linear response in PBEsol, with spin–orbit coupling, and then the isotropic Eliashberg equations, with an assumed μ* of 0.13, the conventional value (arXiv:cond-mat/9604124), which we take at the phonons' root mean square energy", "program": "dft", "known_error": "In our tests on 11 heavy superconductors it gave 0.4 to 3.4 times the measured transition temperatures, and typically 0.8 times."}, "notes": ["The mesh of phonons stands for a supercell 12 Å wide. The electrons' smearing of 0.4 eV, with which the phonons were calculated, can hide a weak charge-density wave. For the sums over the Fermi surface, the phonons and their coupling were interpolated onto a much denser mesh.", "A transition temperature of zero means that none was found down to 0.1 K.", "Our own script gets the gap at 0 K, which is Δ and not 2Δ, from the isotropic transition by Mitrović's fit, the coherence length from that gap, and the penetration depth from λ and the plasma energy, as means over directions for a crystal without defects.", "It's in PBEsol since we don't run r²SCAN's linear response with spin–orbit coupling."], "caution": "Some of these results are doubtful; see the notes after them.", "values": {"electron_phonon_coupling_lambda": 0.37, "lambda_by_the_element_that_moves": {"Pt": 0.32, "In": 0.05}, "three_lowest_branches_share_of_lambda_percent": 42, "most_strongly_coupled_share_of_the_zone_that_gives_half_of_lambda_percent": 46, "superconducting_temperature_K": 0.12, "superconducting_temperature_at_other_mu_star_K": {"0.10": 0.32, "0.16": 0}, "superconducting_temperature_anisotropic_K": 0.13, "superconducting_temperature_by_mcmillans_formula_K": 0.13, "superconducting_temperature_by_allen_and_dynes_formula_K": 0.13, "superconducting_gap_meV": 0.018, "london_penetration_depth_nm": 60, "coherence_length_nm": 3000, "sommerfeld_coefficient_with_phonon_enhancement_mJ_per_K2_per_mol_of_formula_units": 9.5, "states_of_both_spins_at_fermi_level_per_eV_per_atom": 0.73, "plasma_energy_eV": 3.9, "root_mean_square_fermi_speed_1e6_m_per_s": 0.35, "coupling_weighted_logarithmic_mean_phonon_energy_meV": 11, "coupling_weighted_root_mean_square_phonon_energy_meV": 12, "lambda_times_mean_square_phonon_energy_meV2": 56, "phonon_energy_below_which_half_of_lambda_lies_meV": 11, "highest_phonon_energy_meV": 24}, "measured": ["Measured: Sommerfeld coefficient 2.07 mJ/(K²·mol of atoms) (Cu3Au type)."], "structure": {"cell": {"a": 4.014}, "sites": [["Pt", "3c", 0, 0.5, 0.5], ["In", "1a", 0, 0, 0]], "relaxed_in": "r²SCAN", "starting_structure": "a measured one from the Crystallography Open Database"}, "ground_state": {"method": "r²SCAN", "program": "dft", "energy_above_hull_meV_per_atom": 0, "magnetic_order": "none"}, "notes_on_the_results": {"notes": ["The values aren't for the structure given, but for the one to which it relaxes again in PBEsol without spin–orbit coupling, where its volume is 1.6% smaller.", "The anisotropic transition temperature is from equations that let the gap vary over the Fermi surface, and follow the density of states away from the Fermi level. At a quarter of that temperature, the middle 90% of the states at the Fermi level have gaps of 0.016 to 0.024 meV, a spread of 44% of their mean. With a transition under 1 K, that spread is unsure, and isn't among the values.", "With an eighth of the points on the mesh for the Fermi surface, λ comes out within 1%, and the transition within 0.1 K. The full mesh's density of states is within 3% of the converged one. The phonons' own mesh wasn't refined. The phonons were calculated directly at none of the wavevectors that would double the primitive cell, so an instability there could be missed.", "The remaining notes are on the crystal's structure and ground state.", "Learned potentials relaxed some other structures of this formula and put them higher, and DFT didn't calculate them, so one may still be lower."]}, "run_times": {"this_property": ["PBEsol single point (4 atoms, 128 k-points): 5 s on 4 vCPUs (AMD EPYC).", "PBEsol relaxation, 2 runs (4 atoms): 7 s (9×9×9 k-mesh, 5 steps) and 11 s (3,456 k-points, 4 steps) on 4 vCPUs (AMD EPYC).", "PBEsol+SOC DFPT electron–phonon coupling with its ground state, Boltzmann resistivity and Eliashberg equations (4 atoms, 9×9×9 k-mesh, 3×3×3 q-mesh, 24×24×24 fine k- and q-mesh): 10 min on 60 vCPUs (Intel Xeon).", "Together these used 10 vCPU-hours."]}}